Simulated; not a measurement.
{"formula": "YRhCu4", "space_group": "F-43m", "property": "relaxed structure and formation energy", "method": {"name": "r²SCAN", "program": "dft", "known_error": "On alloys and other crystals with few anions or none in our tests, it missed measured formation enthalpies by 0.05 eV per atom and volumes by 1.5% on average. Its competing phases and elements may have used any of our builds. Put on one zero, their energies agreed within 0.13 meV per atom in nine of ten, but about one magnetic run in fifty ended in another state."}, "notes": ["A learned potential took the relaxation's first steps, and DFT finished it. No distortion of lower symmetry was looked for, except any that an order of spins or orbitals brings, so the crystal may be unstable against one.", "The hull is built from a list of measured and predicted phases of these elements, in the same method. Most of those were relaxed by a learned potential and then loosely by DFT, which in a few left the potential's cell as it was.", "In our tests the cohesive energies of 22 transition metals missed by 0.4 eV per atom on average, and a compound carries its elements' errors in proportion.", "The states at the Fermi level are averaged over about 0.1 eV.", "The formation energy is relative to hcp Y (ferromagnetic in r²SCAN, unlike the real metal; the moments lower that metal by about 40 meV per Y atom), fcc Rh and fcc Cu."], "structure": {"cell": {"a": 6.973}, "sites": [["Y", "4a", 0, 0, 0], ["Rh", "4c", 0.25, 0.25, 0.25], ["Cu", "16e", 0.6239, 0.6239, 0.6239]], "relaxed_in": "r²SCAN", "before_relaxation": {"source": "a calculated one from the Alexandria database", "space_group": "F-43m", "cell": {"a": 7.053}, "sites": [["Y", "4a", 0, 0, 0], ["Rh", "4c", 0.25, 0.25, 0.25], ["Cu", "16e", 0.6239, 0.6239, 0.6239]]}}, "values": {"formation_energy_eV_per_atom": -0.26, "energy_above_hull_meV_per_atom": 57, "cohesive_energy_eV_per_atom": 4.45, "band_gap_eV": 0.0, "states_at_fermi_level_per_eV_per_atom": 0.57, "unenhanced_sommerfeld_coefficient_mJ_per_K2_per_mol_of_atoms": 1.33, "density_g_per_cm3": 8.74, "volume_Å3_per_atom": 14.13, "magnetic_order": "none", "dimensions_of_bonding": 3, "is_polar": false, "nearest_neighbours_Å": {"Cu–Cu": 2.44, "Rh–Cu": 2.89, "Y–Cu": 2.89}, "neighbours": {"Y": "12 Cu at 2.89 Å and 4 Rh at 3.02 Å", "Rh": "12 Cu at 2.89 Å and 4 Y at 3.02 Å", "Cu": "6 Cu (3 at 2.44 and 3 at 2.49 Å), 3 Rh at 2.89 Å and 3 Y at 2.89 Å [icosahedron]"}, "lowest_mixture_of_other_formulas": [{"formula": "Cu", "share_of_atoms": 0.667}, {"formula": "YRh", "space_group": "Pm-3m", "share_of_atoms": 0.333, "formation_energy_eV_per_atom": -0.874, "structure_is_from": "the Materials Project"}], "energy_above_that_mixture_meV_per_atom": 32}, "notes_on_the_results": {"notes": ["The crystal lies 57 meV per atom above another structure of this formula, one built by analogy with a form of LaNi₄Rh, in space group Cmmm. That structure has a formation energy of −0.317 eV per atom and 14.8 Å³ per atom, and is listed with 6 atoms in its primitive cell. On its own mesh of k-points, that structure's gap is zero in r²SCAN.", "The relaxed crystal is itself among the listed phases, one from Alexandria.", "No lower state came from starting with parallel or opposed spins."]}, "run_times": {"relaxation_and_ground_state": ["The learned potential PET-MAD, first guess at the structure, which DFT may not use (6 atoms): 13 s on 4 vCPUs (AMD EPYC).", "r²SCAN single point, 10 runs: from 7 s (6 atoms, 7×7×7 k-mesh, spin-polarised, light settings) to 50 s (12 atoms, 256 k-points, spin-polarised, light settings) on 4 vCPUs (Intel Xeon), summing to 2.6 min.", "r²SCAN relaxation (6 atoms, 432 k-points, 4 steps): 7 s on 4 vCPUs (Intel Xeon).", "r²SCAN single point with band energies (6 atoms, 8×8×8 k-mesh, bands at 96 k-points): 15 s on 4 vCPUs (Intel Xeon).", "Together these used 13 vCPU-minutes."]}}